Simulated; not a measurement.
{"formula": "TeF4", "space_group": "P2_12_12_1", "property": "Bader charges", "method": {"name": "r²SCAN+rVV10, with Bader's analysis of the density", "program": "our DFT code", "known_error": "In our tests on over 100 crystals, our DFT code's and VASP's mean charges of an element differed by 0.01 e in the median, and by about 0.3 e at most, in perchlorates, where our DFT code's match a calculation with all the electrons."}, "notes": ["Sites are numbered by element in the order of the structure's list, and are given only where an element's atoms differ by 0.05 e or more.", "A Bader charge is not an oxidation state: in a salt it's usually smaller, and in an alloy it also counts how the atoms share the space.", "Our own script averages the atoms' charges, and gives any maximum of the density on a bond between two like atoms of a non-metal or metalloid to those atoms.", "The values leave out spin–orbit coupling.", "The remaining notes are on the crystal's structure and ground state.", "A crystal with this formula and space group has been made, but this one began from another, predicted structure, and needn't have the same arrangement of atoms.", "The gap of a halide in r²SCAN+rVV10 is typically 25 to 35% too narrow, by our tests.", "With spin–orbit coupling a gap in r²SCAN+rVV10 is usually too narrow, so it needn't be nearer the real one than the gap without."], "caution": "The crystal's structure or ground state is in some doubt; see the notes after the results.", "values": {"mean_charges_e": {"Te": 2.78, "F": -0.7}, "charges_of_unlike_sites_e": {"F1": -0.74, "F2": -0.68, "F3": -0.73, "F4": -0.66, "F5": -0.71, "F6": -0.66, "F7": -0.7, "F8": -0.68}, "mean_basin_volumes_Å3": {"Te": 15.2, "F": 14.9}}, "structure": {"cell": {"a": 6.781, "b": 6.982, "c": 12.816}, "sites": [["Te", "4a", 0.1573, 0.0191, 0.468], ["Te", "4a", 0.1686, 0.5226, 0.294], ["F", "4a", 0.0824, 0.1273, 0.3097], ["F", "4a", 0.0692, 0.5312, 0.8324], ["F", "4a", 0.1855, 0.7215, 0.4339], ["F", "4a", 0.1047, 0.9836, 0.8979], ["F", "4a", 0.2145, 0.2858, 0.4909], ["F", "4a", 0.241, 0.2495, 0.7374], ["F", "4a", 0.192, 0.0337, 0.0885], ["F", "4a", 0.2228, 0.4018, 0.1658]], "relaxed_in": "r²SCAN+rVV10", "starting_structure": "a guess, made by putting other elements into another crystal's structure, and relaxing or resizing it with learned potentials"}, "ground_state": {"method": "r²SCAN+rVV10", "program": "our DFT code", "energy_above_hull_meV_per_atom": 24, "magnetic_order": "none"}, "notes_on_the_results": {"notes": ["The remaining notes are on the crystal's structure and ground state.", "The crystal's relaxation moved far from the starting structure.", "The crystal lies 24 meV per atom above another structure of this formula, a measured one (COD 1533107) in space group P2_12_12_1 too but with its atoms arranged differently.", "The ground state's band edges weren't searched for again with spin–orbit coupling, so its gap with that may be too wide."]}, "run_times": {"this_property": ["Our DFT code, r²SCAN+rVV10 single point with Bader charges (40 atoms, 64 k-points): 53 s on 16 vCPUs (Intel Xeon)."]}}